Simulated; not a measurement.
{"series": "Mo adatoms on Pt(111), under strain", "what_changes": "the biaxial strain", "about": "These values are gathered from the members' own records, and the series may have further members that aren't given here. A pair of members is compared in the methods that have both. The methods disagree on it if two put it in opposite orders, each by more than any stated margin, and it's otherwise too close to tell if one is within that margin. Signs are counted likewise. A percentage is null where the mean size is within the margin. Agreement between methods doesn't show that they're right.", "quantities": [{"quantity": "barrier for hopping, in the easiest direction, in eV", "methods_and_checks": [{"for": ["3% of biaxial compression", "1.5% of biaxial compression", "1.5% of biaxial tension", "3% of biaxial tension"], "about": "Plane-wave PAW in the DFT code. Sites and paths were searched on a learned potential that was corrected to each member's first method, and were converged in every semilocal one, while any hybrid's values are single points. A barrier for hopping is the highest saddle on the lowest route that was found from the adatom's lowest site to a copy of it, less that site's energy. On flat faces, mostly of metals, r²SCAN+rVV10's barriers have a median error of 26% against 87 measurements, which misses our mark of 20%. No strained, capped, alloyed or partly covered metal was among them."}, {"for": ["no strain"], "about": "Plane-wave PAW in the DFT code. Sites and paths were searched on a learned potential that was corrected to each member's first method, and were converged in every semilocal one, while any hybrid's values are single points. A barrier for hopping is the highest saddle on the lowest route that was found from the adatom's lowest site to a copy of it, less that site's energy. On flat faces, mostly of metals, r²SCAN+rVV10's barriers have a median error of 26% against 87 measurements, which misses our mark of 20%."}], "members": [{"member": "3% of biaxial compression", "note": "Its own record lists a doubt.", "r²SCAN+rVV10": 0.121, "PBEsol": 0.141, "RPBE": 0.133}, {"member": "1.5% of biaxial compression", "note": "Its own record lists a doubt.", "r²SCAN+rVV10": 0.202, "PBEsol": 0.288, "RPBE": 0.274}, {"member": "no strain", "note": "Its own record lists a doubt.", "r²SCAN+rVV10": 0.416, "PBEsol": 0.427, "RPBE": 0.404}, {"member": "1.5% of biaxial tension", "note": "Its own record lists a doubt.", "PBEsol": 0.563, "r²SCAN+rVV10": 0.562, "RPBE": 0.515}, {"member": "3% of biaxial tension", "note": "Its own record lists a doubt.", "PBEsol": 0.667, "r²SCAN+rVV10": 0.662, "RPBE": 0.59}], "agreement": {"margin": 0.02, "all methods": {"on_each_member's_sign": {"agree": 5, "disagree": 0}, "on_each_pair's_order": {"agree": 10, "disagree": 0}}, "PBEsol against r²SCAN+rVV10": {"on_each_member's_sign": {"agree": 5, "disagree": 0}, "on_each_pair's_order": {"agree": 10, "disagree": 0}, "mean_difference": 0.0246, "mean_absolute_difference_as_percent_of_the_mean_size": 6.3, "mean_absolute_difference_in_changes_between_members_as_percent_of_their_mean_size": 12.8}, "RPBE against r²SCAN+rVV10": {"on_each_member's_sign": {"agree": 5, "disagree": 0}, "on_each_pair's_order": {"agree": 10, "disagree": 0}, "mean_difference": -0.0094, "mean_absolute_difference_as_percent_of_the_mean_size": 11.0, "mean_absolute_difference_in_changes_between_members_as_percent_of_their_mean_size": 24.1}}}, {"quantity": "adsorption energy, in eV", "methods_and_checks": ["Plane-wave PAW in the DFT code. Sites and paths were searched on a learned potential that was corrected to each member's first method, and were converged in every semilocal one, while any hybrid's values are single points. An adsorption energy is from the clean slab and the free atom, and is negative where the atom binds. Against 26 measured adsorption energies of metal atoms, nearly all on metals, r²SCAN+rVV10's median error is 26% (0.53 eV; always guessing the measured median gives 15%), and it binds too strongly in 21. That misses our mark of 10%."], "members": [{"member": "3% of biaxial compression", "note": "Its own record lists a doubt.", "r²SCAN+rVV10": -4.118, "PBEsol": -4.946, "RPBE": -3.799}, {"member": "1.5% of biaxial compression", "note": "Its own record lists a doubt.", "r²SCAN+rVV10": -4.171, "PBEsol": -5.131, "RPBE": -4.002}, {"member": "no strain", "note": "Its own record lists a doubt.", "r²SCAN+rVV10": -4.503, "PBEsol": -5.442, "RPBE": -4.302}, {"member": "1.5% of biaxial tension", "note": "Its own record lists a doubt.", "PBEsol": -5.811, "r²SCAN+rVV10": -4.779, "RPBE": -4.622}, {"member": "3% of biaxial tension", "note": "Its own record lists a doubt.", "PBEsol": -6.149, "r²SCAN+rVV10": -5.088, "RPBE": -4.889}], "agreement": {"margin": 0.02, "all methods": {"on_each_member's_sign": {"agree": 5, "disagree": 0}, "on_each_pair's_order": {"agree": 10, "disagree": 0}}, "PBEsol against r²SCAN+rVV10": {"on_each_member's_sign": {"agree": 5, "disagree": 0}, "on_each_pair's_order": {"agree": 10, "disagree": 0}, "mean_difference": -0.964, "mean_absolute_difference_as_percent_of_the_mean_size": 21.3, "mean_absolute_difference_in_changes_between_members_as_percent_of_their_mean_size": 21.9}, "RPBE against r²SCAN+rVV10": {"on_each_member's_sign": {"agree": 5, "disagree": 0}, "on_each_pair's_order": {"agree": 10, "disagree": 0}, "mean_difference": 0.209, "mean_absolute_difference_as_percent_of_the_mean_size": 4.6, "mean_absolute_difference_in_changes_between_members_as_percent_of_their_mean_size": 14.0}}}]}